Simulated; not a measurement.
{"formula": "La2ScCrS6", "space_group": "P2_1/c", "property": "electric field gradients and quadrupole couplings", "method": {"name": "r²SCAN", "program": "dft", "known_error": "In our tests on 74 crystals, none a known magnet or with a U, 83 quadrupole couplings lay typically 10% from the measured ones, but small ones can be far off, and in four salts with nearly degenerate d orbitals Fe's Mössbauer splittings were mostly 1.6 to 3 times too large."}, "notes": ["The gradients are for atoms at rest. Vzz is the tensor's principal value of largest size. A coupling is the size of eQVzz/h, for the isotope's tabulated quadrupole moment Q (Stone, IAEA, INDC(NDS)-0833, 2021). A site's number counts its element's sites in the structure's order.", "The gradients are those of the magnetic state, whose order, uneven filling of the orbitals or slight distortion can give a site a gradient or an asymmetry that the structure's symmetry forbids. Where it makes a site's atoms differ, the largest is given. An NQR line leaves out the hyperfine field of that order, which would split it.", "The remaining notes are on the crystal's structure and ground state.", "r²SCAN can choose the wrong magnetic order, or give one to a crystal that really has none."], "caution": "The crystal's structure or ground state is in some doubt; see the notes after the results.", "values": {"sites": {"La": {"Vzz_1e21_V_per_m2": -7.22, "asymmetry": 0.19, "isotope": "139La", "quadrupole_coupling_size_MHz": 36.0, "highest_NQR_line_MHz": 7.68}, "Sc": {"Vzz_1e21_V_per_m2": 1.39, "asymmetry": 0.58, "Vzz_axis": "at 84° to its shortest bond (to S)", "isotope": "45Sc", "quadrupole_coupling_size_MHz": 7.4, "highest_NQR_line_MHz": 1.53}, "Cr": {"Vzz_1e21_V_per_m2": 1.95, "asymmetry": 0.19, "isotope": "53Cr", "quadrupole_coupling_size_MHz": 7.08, "highest_NQR_line_MHz": 3.56}, "S1": {"Vzz_1e21_V_per_m2": 4.34, "asymmetry": 0.51, "isotope": "33S", "quadrupole_coupling_size_MHz": 7.28, "highest_NQR_line_MHz": 3.79}, "S2": {"Vzz_1e21_V_per_m2": 4.14, "asymmetry": 0.67, "isotope": "33S", "quadrupole_coupling_size_MHz": 6.94, "highest_NQR_line_MHz": 3.72}, "S3": {"Vzz_1e21_V_per_m2": 5.0, "asymmetry": 0.79, "isotope": "33S", "quadrupole_coupling_size_MHz": 8.38, "highest_NQR_line_MHz": 4.6}}}, "structure": {"cell": {"a": 6.489, "b": 7.056, "c": 11.411, "beta": 124.03}, "sites": [["La", "4e", 0.2829, 0.0917, 0.7513], ["Sc", "2a", 0, 0, 0], ["Cr", "2d", 0.5, 0, 0.5], ["S", "4e", 0.1537, 0.021, 0.2576], ["S", "4e", 0.2425, 0.6856, 0.0504], ["S", "4e", 0.3735, 0.199, 0.0516]], "relaxed_in": "r²SCAN", "starting_structure": "a calculated one from the Alexandria database"}, "ground_state": {"method": "r²SCAN", "program": "dft", "energy_above_hull_meV_per_atom": 13, "magnetic_order": "antiferromagnetic"}, "notes_on_the_results": {"notes": ["The remaining notes are on the crystal's structure and ground state.", "Without a U, the gap in r²SCAN of a compound with moments on an open d shell can be several times too narrow."]}, "run_times": {"this_property": ["r²SCAN single point with electric field gradients (20 atoms, 96 k-points, spin-polarised): 49 s on 16 vCPUs (AMD EPYC)."]}}